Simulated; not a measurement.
{"formula": "Y4As3Te", "space_group": "P6_3/mmc", "property": "electric field gradients and quadrupole couplings", "method": {"name": "r²SCAN+rVV10", "program": "dft", "known_error": "In our tests on 74 crystals, 83 quadrupole couplings of various elements lay typically 10% from the measured ones, and within 25% four times in five, though small ones can be far off."}, "notes": ["The gradients are for atoms at rest. Vzz is the tensor's principal value of largest size. A coupling is the size of eQVzz/h, for the isotope's tabulated quadrupole moment Q (Stone, IAEA, INDC(NDS)-0833, 2021). A site's number counts its element's sites in the structure's order.", "Spin–orbit coupling is left out, which can move the gradients at and beside Te. In our tests it moved some heavy elements' by next to nothing, and Bi's in Bi₂Se₃ by over half."], "caution": "Some of these results are doubtful; see the notes after them.", "structure": {"cell": {"a": 4.15, "c": 27.417}, "sites": [["Y", "4e", 0, 0, 0.1755], ["Y", "4f", "1/3", "2/3", 0.0586], ["As", "2a", 0, 0, 0], ["As", "4f", "1/3", "2/3", 0.6209], ["Te", "2c", "1/3", "2/3", 0.25]], "relaxed_in": "r²SCAN+rVV10", "starting_structure": "a guess, made by putting other elements into another crystal's structure, and relaxing or resizing it with learned potentials"}, "values": {"sites": {"Y1": {"Vzz_1e21_V_per_m2": 0.22, "asymmetry": 0.0}, "Y2": {"Vzz_1e21_V_per_m2": 0.27, "asymmetry": 0.0}, "As1": {"Vzz_1e21_V_per_m2": 1.45, "asymmetry": 0.0, "Vzz_axis": "along c", "isotope": "75As", "quadrupole_coupling_size_MHz": 10.9, "highest_NQR_line_MHz": 5.46}, "As2": {"Vzz_1e21_V_per_m2": 1.64, "asymmetry": 0.0, "Vzz_axis": "along c", "isotope": "75As", "quadrupole_coupling_size_MHz": 12.3, "highest_NQR_line_MHz": 6.17}, "Te": {"Vzz_1e21_V_per_m2": 3.34, "asymmetry": 0.0}}}, "ground_state": {"method": "r²SCAN+rVV10", "program": "dft", "energy_above_hull_meV_per_atom": 0, "magnetic_order": "none"}, "notes_on_the_results": {"notes": ["By Löwdin's projections, As1's p orbital along the axis of Vzz holds 1.34 electrons, and the two across it 1.36 each on average; As2's p orbital along the axis of Vzz holds 1.35 electrons, and the two across it 1.36 each on average. These counts move charge from anions to cations, so they compare only between sites with like neighbours, and to about 0.03 electron. In our tests an imbalance of under 0.2 electron followed the gradient poorly.", "At Y1, Y2 and Te, a coarser mesh of k-points may change the gradient by up to a quarter, or by 0.04 × 10²¹ V/m² where it is small.", "The remaining notes are on the crystal's structure and ground state.", "Learned potentials relaxed some other structures of this formula and put them higher, and DFT didn't calculate them, so one may still be lower."]}, "run_times": {"this_property": ["r²SCAN+rVV10 single point with electric field gradients, 2 runs (16 atoms): 16 s (288 k-points) and 19 s (675 k-points) on 16 vCPUs (AMD EPYC).", "r²SCAN+rVV10 single point (16 atoms, 288 k-points): 21 s on 16 vCPUs (AMD EPYC).", "Together these used 15 vCPU-minutes."]}}